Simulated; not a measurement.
{"formula": "SrCuF4", "space_group": "Cmc2_1", "property": "piezoelectric response", "method": {"name": "r²SCAN, from the Berry phases and stresses of strained cells, the Born charges and the vibrations at Γ, at 0 K, with those charges from Berry phases, and with the electronic permittivity in HSE06, in its magnetic order and averaged over that order's domains", "program": "dft", "known_error": "In our tests of r²SCAN on three crystals like wurtzite, d₃₃ was 2 to 20% from the measured one, and a soft crystal's coefficients, or those whose electrons' and atoms' parts largely cancel, can be much further off; none of those tests was on a magnet."}, "notes": ["Perturbation theory here doesn't take r²SCAN with spin, so the electronic permittivity, on which k² and g rest in part, is HSE06's. In our tests HSE06's electronic permittivity was 5% below the measured one in MnO, and 7 to 25% below PBEsol+U's in four oxides.", "The coefficients are the independent ones of one structural domain, in Voigt's notation, with x along a and y in the plane of a and b. e is for a held strain, and d for a free crystal. Both change sign in the inverted crystal.", "The remaining notes are on the crystal's structure and ground state.", "r²SCAN can choose the wrong magnetic order, or give one to a crystal that really has none."], "caution": "The crystal's structure or ground state is in some doubt; see the notes after the results.", "values": {"largest_longitudinal_e_C_per_m2": 0.36, "largest_longitudinal_d_pC_per_N": 8.2, "largest_shear_d_pC_per_N": 21.2, "size_of_hydrostatic_d_pC_per_N": 1.0, "largest_longitudinal_g_mV_m_per_N": 89.9, "largest_thickness_coupling_k2_percent": 1.6, "largest_shear_thickness_coupling_k2_percent": 10.1, "largest_clamped_film_e31f_C_per_m2": 0.6, "largest_harvesting_figure_GPa": 4.3, "e_C_per_m2": {"e15": -0.05, "e24": 0.47, "e31": 0.08, "e32": 0.07, "e33": -0.2}, "d_pC_per_N": {"d15": -1.3, "d24": 21.2, "d31": 1.8, "d32": 2.4, "d33": -5.2}, "elastic_constants_GPa": {"C11": 152, "C12": 66.2, "C13": 67.3, "C22": 92.6, "C23": 51.6, "C33": 84.9, "C44": 22.3, "C55": 36.2, "C66": 29.6}}, "structure": {"cell": {"a": 3.912, "b": 14.409, "c": 5.801}, "sites": [["Sr", "4a", 0, 0.1611, 0], ["Cu", "4a", 0, 0.4172, 0.0581], ["F", "4a", 0, 0.0812, 0.5852], ["F", "4a", 0, 0.3053, 0.2346], ["F", "4a", 0, 0.3242, 0.7627], ["F", "4a", 0, 0.4635, 0.4361]], "relaxed_in": "r²SCAN", "starting_structure": "a calculated one from the Open Quantum Materials Database"}, "ground_state": {"method": "r²SCAN", "program": "dft", "energy_above_hull_meV_per_atom": 42, "magnetic_order": "antiferromagnetic"}, "notes_on_the_results": {"notes": ["The longitudinal e is largest in size along (x, y, z) = (0.00, 0.85, 0.53), at +0.36 C/m². Of that, +0.03 comes from the electrons with the atoms held, and +0.33 from the atoms' shifts, to which the vibration at 78 cm⁻¹ (39% Sr, 38% F and 23% Cu, by kinetic energy) gives +0.23.", "A plate's most nearly longitudinal thickness vibration has a coupling k² of up to 1.6%, with the plate's normal along (x, y, z) = (0.00, 0.85, 0.53). Along it, the static permittivity with the cell held is 9.5, and the stiffness against stretching is 93 GPa. A shear thickness vibration's k² is up to 10.1%, with the normal along b. Its motion is along (x, y, z) = (0.00, 0.00, 1.00), with an e of 0.47 C/m² in size and a stiffness at zero field of 22.3 GPa. The static permittivity along that normal is 10.1.", "In a film that its substrate holds in the plane, the transverse coefficient e₃₁,f, which is the charge on its faces for a stretch in the plane, is up to 0.60 C/m² in size, with the film's normal along (x, y, z) = (0.00, 0.82, 0.58). With that normal, e₃₁,f is −0.60 C/m² for a stretch along (x, y, z) = (0.00, −0.58, 0.82), against −0.21 for one across that. Of the −0.60, −0.03 comes from the electrons with the atoms held, and −0.57 from the atoms' shifts, to which the vibration at 78 cm⁻¹ (39% Sr, 38% F and 23% Cu, by kinetic energy) gives −0.34. The harvesting figure e₃₁,f²/ε is up to 4.3 GPa, with the normal along (x, y, z) = (0.00, 0.81, 0.59), where the film's relative permittivity is 9.5.", "In size, the largest longitudinal d is 8.2 pC/N, along (x, y, z) = (0.00, 0.85, 0.52). The largest voltage coefficient g of a plate with electrodes on its faces, which is d over the free crystal's permittivity, both along its normal, is 89.9 mV m/N, along (x, y, z) = (0.00, 0.83, 0.55). The largest shear coefficient of any cut is 21.2 pC/N in size, with the field along b, and the shear in a plane that contains the field. The hydrostatic coefficient, which is the polarisation that an equal pressure on all sides gives, is 1.0 pC/N in size. For a field along the polar axis, in whichever sense gives the larger result, the least of the three principal strain coefficients is −2.4 pC/N.", "For comparison, the crystal was relaxed again and calculated wholly in PBEsol, with a U of 7 eV on Cu. Its volume there is 0.7% smaller. Its gap on the k-mesh is then 3.20 eV. That gives a largest longitudinal e of 0.45 C/m² and d of 12.1 pC/N. That relaxation, and any run in PBEsol with phonons or Berry phases, count in this record's times, but not in its values.", "The remaining notes are on the crystal's structure and ground state.", "The crystal's relaxation moved far from the starting structure.", "The crystal lies 42 meV per atom above another structure of this formula, a measured one (COD 1534089) in space group I4/mcm.", "Without a U, the gap in r²SCAN of a compound with moments on an open d shell can be several times too narrow."]}, "run_times": {"this_property": ["r²SCAN finite-difference Γ-point phonons with their ground state (24 atoms, 72 k-points, spin-polarised): 15 min on 16 vCPUs (Intel Xeon).", "r²SCAN single point with Berry-phase polarisation, 46 runs (24 atoms, spin-polarised): from 28 s (150 k-points) to 3.0 min (175 k-points) on 16 vCPUs (Intel Xeon), summing to 69 min.", "HSE06 single point (24 atoms, 24 k-points, spin-polarised): 86 s on 16 vCPUs (Intel Xeon).", "HSE06 DFPT permittivity and Born charges with their ground state (24 atoms, 24 k-points, further k-points of its own for the field's response, spin-polarised): 11 min on 32 vCPUs (Intel Xeon).", "PBEsol+U single point, 4 runs (24 atoms, spin-polarised): from 11 s (18 k-points, light settings) to 32 s (36 k-points) on 4 vCPUs (Intel Xeon), summing to 76 s.", "PBEsol+U single point (24 atoms, 120 k-points, spin-polarised): 28 s on 16 vCPUs (Intel Xeon).", "PBEsol+U search for the lowest filling of the orbitals, 2 runs (24 atoms, 12 k-points, spin-polarised, light settings): 15 to 72 s each on 4 vCPUs (Intel Xeon).", "PBEsol+U relaxation (24 atoms, 36 k-points, spin-polarised, 7 steps): 26 s on 16 vCPUs (Intel Xeon).", "PBEsol+U single point with band energies, 3 runs (24 atoms, 120 k-points, spin-polarised): from 38 s (bands at 40 k-points) to 98 s (bands at 93 k-points) on 16 vCPUs (Intel Xeon), summing to 2.9 min.", "PBEsol+U DFPT Γ-point phonons, permittivity and Born charges with their ground state (24 atoms, 36 k-points, further k-points of its own for the field's response, spin-polarised): 4.7 min on 16 vCPUs (Intel Xeon).", "PBEsol+U single point with Berry-phase polarisation, 9 runs (24 atoms, 80 k-points, spin-polarised): 22 to 74 s each on 16 vCPUs (Intel Xeon), summing to 5.2 min.", "Together these used 32 vCPU-hours."]}}